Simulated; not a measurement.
{"formula": "SmNi2Ge2", "space_group": "I4/mmm", "property": "orbital make-up of the electronic states", "method": {"name": "r²SCAN, with Löwdin's projections of the states", "program": "our DFT code", "known_error": "In our tests on 61 crystals, our DFT code and VASP agreed within 0.05 eV on a centre and 1 point on a share nine times in ten, but another choice of orbitals often changes a share by 10 to 60% of itself, and typically moves a centre by 0.1 eV, or by 0.3 for an early metal's d and 0.7 for a metal's p."}, "notes": ["Our DFT code projects the states on free atoms' orbitals, made orthogonal by Löwdin's method, and our own script averages over energy, so counts and shares are approximate.", "A shell's centre is the mean energy of the middle 80% of its filled states, over all its element's atoms, and its marks are the means around their 10% and 90% points. Its count includes its share of the bonds, so a formally empty shell has one too.", "Energies are from the Fermi level, and states are counted down to −12 eV, or −17 for Sm 5d, Ge 4s and Ge 4p. A shell may have gaps between its marks, so its centre is a mean and needn't be a level. Weight in a distant band can pull a mark far out, and the centre too.", "Densities of states are of both spins, and are converged to about 5%, except beside narrow peaks and in dips. Those at the Fermi level are averaged over about 0.1 eV, so beside a steep edge they take in its tail.", "The rest of the states lies in shells that aren't named, such as most elements' outer s, or in no orbital, as between the atoms. Most metals' empty p shells aren't projected on, so their neighbours' counts and shares take in part of that weight.", "The d shell of Sm is wide enough to take in part of the neighbours' states, so its weight in the filled states and at the Fermi level can be too high.", "The remaining notes are on the crystal's structure and ground state.", "Sm is calculated as trivalent, with its 4f electrons held in the core, so their moment and levels are left out. Its PAW file is pslibrary's, regenerated with an added f projector that was set by agreement with VASP."], "structure": {"cell": {"a": 4.085, "c": 9.774}, "sites": [["Sm", "2a", 0, 0, 0], ["Ni", "4d", 0, 0.5, 0.25], ["Ge", "4e", 0, 0, 0.3686]], "relaxed_in": "r²SCAN", "starting_structure": "a calculated one from the Materials Project"}, "values": {"filled_shells": {"Sm 5d": {"electrons_per_atom": 2.2, "centre_eV": -2.69, "lower_mark_eV": -8.2, "upper_mark_eV": -0.3}, "Ni 3d": {"electrons_per_atom": 8.9, "centre_eV": -2.01, "lower_mark_eV": -3.4, "upper_mark_eV": -0.7}, "Ge 4s": {"electrons_per_atom": 1.4, "centre_eV": -9.27, "lower_mark_eV": -10.8, "upper_mark_eV": -5.1}, "Ge 4p": {"electrons_per_atom": 3.1, "centre_eV": -3.44, "lower_mark_eV": -6.1, "upper_mark_eV": -1.0}}, "states_at_the_fermi_level_per_eV_per_atom": 0.63, "mean_states_per_eV_per_atom_in_ranges_from_the_fermi_level": {"−1.5 to 0 eV": 0.82, "−0.3 to 0 eV": 0.83, "0 to 0.3 eV": 0.51, "0 to 1.5 eV": 0.34}, "shares_at_the_fermi_level_percent": {"Ni 3d": 51, "Sm 5d": 22, "Ge 4p": 20, "Ge 4s": 3, "the rest": 4}, "states_at_the_fermi_level_per_eV_per_atom_of_its_element": {"Sm 5d": 0.7, "Ni 3d": 0.8, "Ge 4s": 0.04, "Ge 4p": 0.32}}, "ground_state": {"method": "r²SCAN", "program": "our DFT code", "energy_above_hull_meV_per_atom": 0, "magnetic_order_without_4f_moments": "none"}, "notes_on_the_results": {"notes": ["Within 1.5 eV of the Fermi level the density of states, per eV and atom and averaged over about 0.1 eV, is highest (2.02) at the lower end of that range. Within 1.5 eV of the Fermi level it is lowest (0.15) at the upper end of that range."]}, "run_times": {"this_property": ["Our DFT code, r²SCAN single point with density of states (5 atoms, 10×10×10 k-mesh, 17×17×17 k-mesh for the density of states): 32 s on 4 vCPUs (AMD EPYC)."]}}